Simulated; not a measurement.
{"formula": "Rb2CaPaTe4", "space_group": "P2/m", "property": "effective masses", "method": {"name": "r²SCAN+rVV10 without spin–orbit coupling or phonons, as the bare bands' conductivity masses, averaged over each edge's carriers at 300 K", "program": "The DFT code and BoltzTraP2 26.3.1"}, "notes": ["A carrier's mass is the harmonic mean over directions.", "The distance to the next band is the least at one k-point, among the states within 0.1 eV of the edge.", "The moments are held in their order, which a real crystal may have lost at 300 K. Another order, even of nearly the same energy, can halve or double a heavy mass.", "Values are capped at 50 mₑ. A heavier mass is only rough, and the interpolation's noise can make it far too light.", "The magnetic cell is 4 times as large as the crystal's primitive cell. That folds the bands, so the next band can be the same one, brought from another wavevector.", "In reality an actinide's 5f bands are much changed by spin–orbit coupling and by correlation, which are left out, so the figures for any edge that is made of them are only a rough guide.", "The remaining notes are on the crystal's structure and ground state.", "Few compounds of Pa have been made, so a missing competing phase is likelier than usual.", "A partly filled 5f shell has several states in r²SCAN, and a calculation can end in one that is up to 0.1 eV per atom above the lowest, with another gap and another ranking of the magnetic orders.", "With moments on an open 5f shell, the gap in r²SCAN+rVV10 was typically one to two thirds of HSE06's in our tests, both without spin–orbit coupling, which may narrow them.", "With spin–orbit coupling a gap in r²SCAN+rVV10 is usually too narrow, so it needn't be nearer the real one than the gap without.", "r²SCAN+rVV10 can choose the wrong magnetic order, or give one to a crystal that really has none."], "caution": "Some of these results are doubtful; see the notes after them.", "structure": {"cell": {"a": 7.907, "b": 4.609, "c": 8.806, "beta": 107.46}, "sites": [["Rb", "1a", 0, 0, 0], ["Rb", "1e", 0.5, 0.5, 0], ["Ca", "1f", 0, 0.5, 0.5], ["Pa", "1g", 0.5, 0, 0.5], ["Te", "2m", 0.2451, 0, 0.7033], ["Te", "2n", 0.2728, 0.5, 0.2959]], "relaxed_in": "r²SCAN+rVV10", "starting_structure": "a calculated one from the Alexandria database"}, "values": {"electron_mass_mₑ": "over 50", "electron_masses_by_direction_mₑ": {"along a": "over 50", "along b": "over 50", "normal to the ab plane": "over 50"}, "electron_density_of_states_mass_mₑ": 12, "effective_density_of_conduction_states_at_300_K_per_cm3": 1e+21, "distance_to_the_next_conduction_band_of_its_spin_eV": 0.07, "hole_mass_mₑ": "over 50", "hole_masses_by_direction_mₑ": {"along b": "over 50", "along a": "over 50", "normal to the ab plane": "over 50"}, "hole_density_of_states_mass_mₑ": 17, "effective_density_of_valence_states_at_300_K_per_cm3": 1.7e+21, "distance_to_the_next_valence_band_of_its_spin_eV": 0.04}, "ground_state": {"method": "r²SCAN+rVV10", "program": "dft", "energy_above_hull_meV_per_atom": 0, "magnetic_order": "antiferromagnetic"}, "notes_on_the_results": {"notes": ["Electrons: 57 mₑ along a, 310 along b and 700 normal to the ab plane, with a harmonic mean of 130. Their density-of-states mass, with all bands and valleys, is 11.6 mₑ. At the edge's own wavevector, the next band of its spin lies 0.14 eV higher. Among the states within 0.1 eV of the edge, that vertical distance falls to about 0.07 eV.", "Holes: 2100 mₑ along b, 2700 along a and 23000 normal to the ab plane, with a harmonic mean of 3400. Their density-of-states mass, with all bands and valleys, is 16.7 mₑ. At the edge's own wavevector, the next band of its spin lies 0.05 eV lower. Among the states within 0.1 eV of the edge, that vertical distance falls to about 0.04 eV.", "The gap of these bands, 0.80 eV, is well under HSE06's, 2.07, so their edges may be other states than the real ones, or have other shapes.", "The remaining notes are on the crystal's structure and ground state.", "The ground state's moments on protactinium are the spins alone, without the orbital moments that spin–orbit coupling brings. The real moments on protactinium, and their order, may be quite different, or they may vanish.", "The ground state's band edges weren't searched for again with spin–orbit coupling, so its gap with that may be too wide."], "on_the_method": {"known_error": "We have no test on magnets or on bands as narrow as its electrons' and holes', whose masses depend strongly on the functional, and whose real carriers often hop as small polarons."}}, "run_times": {"this_property": ["r²SCAN+rVV10 single point with band energies, 4 runs (32 atoms, 36 k-points, spin-polarised): from 5.8 min (bands at 20 k-points) to 26 min (bands at 320 k-points) on 16 vCPUs, summing to 58 min.", "BoltzTraP2, band interpolation and Boltzmann transport (32 atoms, 20 bands, 38 irreducible k-points): 3 s on 4 vCPUs (AMD EPYC).", "Together these used 16 vCPU-hours."]}}